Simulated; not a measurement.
{"formula": "ScIn2F6", "space_group": "P-1", "property": "Bader charges", "method": {"name": "r²SCAN, with Bader's analysis of the density", "program": "our DFT code", "known_error": "In our tests on over 100 crystals, our DFT code's and VASP's mean charges of an element differed by 0.01 e in the median, and by about 0.3 e at most, in perchlorates, where our DFT code's match a calculation with all the electrons."}, "notes": ["A Bader charge is not an oxidation state: in a salt it's usually smaller, and in an alloy it also counts how the atoms share the space.", "Our own script averages the atoms' charges, and gives any maximum of the density on a bond between two like atoms of a non-metal or metalloid to those atoms.", "Electrons between the atoms, as in an electride, count as an atom's unless the density has a maximum there."], "caution": "The crystal's structure or ground state is in some doubt; see the notes after the results.", "structure": {"cell": {"a": 4.938, "b": 5.501, "c": 5.555, "alpha": 83.46, "beta": 77.93, "gamma": 71.95}, "sites": [["Sc", "1a", 0, 0, 0], ["In", "2i", 0.3278, 0.369, 0.3968], ["F", "2i", 0.2391, 0.1515, 0.1526], ["F", "2i", 0.2441, 0.6501, 0.0762], ["F", "2i", 0.271, 0.9822, 0.6639]], "relaxed_in": "r²SCAN", "starting_structure": "a calculated one from the Alexandria database"}, "values": {"mean_charges_e": {"Sc": 2.25, "In": 1.21, "F": -0.78}, "mean_basin_volumes_Å3": {"Sc": 8.0, "In": 22.1, "F": 14.6}}, "ground_state": {"method": "r²SCAN", "program": "our DFT code", "energy_above_hull_meV_per_atom": 57, "magnetic_order": "none"}, "notes_on_the_results": {"notes": ["The remaining notes are on the crystal's structure and ground state.", "The crystal's relaxation moved far from the starting structure.", "In our runs, under 1% of the halogen-rich crystals that began from a measured structure were metals without moments. So the real crystal may distort, split its valences or take moments, and have a gap, though HSE06 seldom opened one in such a metal's own structure."]}, "run_times": {"this_property": ["Our DFT code, r²SCAN single point with Bader charges (9 atoms, 640 k-points): 15 s on 16 vCPUs (AMD EPYC)."]}}